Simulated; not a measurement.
{"formula": "Cs2Te5", "space_group": "Cmcm", "property": "large polarons", "method": {"name": "r²SCAN+rVV10, by Fröhlich's model and Feynman's solution of it, from the band masses, the Born charges and the vibrations at Γ, with the response to a field in r²SCAN", "program": "dft", "known_error": "In our tests on six simple semiconductors and halides, the electrons' coupling lay within 20% of the value that follows from measurements in five (listed by Devreese, arXiv:cond-mat/0004497) and was half of it in CuCl (whose measured phonon we took from memory), and holes, edges of d or f bands and compounds of Pb, Bi or Po weren't tested."}, "notes": ["Spin–orbit coupling is left out. Where an edge is made of the levels of Te, other than s levels, it can change that carrier's mass severalfold, and the other values change with the mass.", "Masses are in electron masses, at the polar phonons' energy from each band edge, and α is the Fröhlich coupling. The model leaves out short-range forces, which can trap a carrier whatever its α.", "Here k is in the reciprocal vectors of the cell that is given.", "The remaining notes are on the crystal's structure and ground state.", "Without spin–orbit coupling, a narrow gap in r²SCAN+rVV10 of a compound of Sb, Te, Hg or Tl can be too wide as well as too narrow."], "caution": "Some of these results are doubtful; see the notes after them.", "structure": {"cell": {"a": 9.37, "b": 12.266, "c": 10.166}, "sites": [["Cs", "4c", 0, 0.0689, 0.25], ["Cs", "4c", 0, 0.711, 0.25], ["Te", "4c", 0, 0.3881, 0.25], ["Te", "16h", 0.2317, 0.3915, 0.0386]], "relaxed_in": "r²SCAN+rVV10", "starting_structure": "a calculated one from the Materials Project"}, "values": {"electron_frohlich_coupling": 1.37, "electron_polaron_binding_meV": 19, "electron_polaron_mass_m_e": 0.51, "hole_frohlich_coupling": 1.02, "hole_polaron_binding_meV": 13, "hole_polaron_mass_m_e": 0.57, "mean_longitudinal_polar_phonon_meV": 13}, "ground_state": {"method": "r²SCAN+rVV10", "program": "dft", "energy_above_hull_meV_per_atom": 0, "magnetic_order": "none"}, "notes_on_the_results": {"notes": ["ε∞ is 9.85 and ε₀ is 17.9, and 1/ε∞ − 1/ε₀, as a mean over directions, is 0.0456. The longitudinal polar modes that screen most lie between 10 and 15 meV.", "Electrons, at Γ: the conductivity mass is 0.35, and α uses ⟨√m⟩² = 0.67. Summed over the polar modes, α is 1.37, and with a mean phonon of 14 meV the length √(ħ/2mω) is 20.5 Å. The polaron is bound by 18.8 meV, and its mass is 0.51. With the band's anisotropy, the coupling adds to the polaron's mass, to first order, as α = 2.06 would in a round band. By direction and band, the masses run from about 0.14 to 11 or more, so one mass stands for them only roughly. Another valley at the zone-boundary point k = (0, 1, 0), 0.11 eV further from the gap, is left out.", "Holes, at Γ: the conductivity mass is 0.45, and α uses ⟨√m⟩² = 0.53. Summed over the polar modes, α is 1.02, and with a mean phonon of 13 meV the length √(ħ/2mω) is 23.6 Å. The polaron is bound by 13.4 meV, and its mass is 0.57. With the band's anisotropy, the coupling adds to the polaron's mass, to first order, as α = 1.27 would in a round band. By direction and band, the masses run from about 0.24 to 1.2 or more, so one mass stands for them only roughly.", "Each band within 0.12 eV of an edge is calculated out to 0.4 Å⁻¹ from it, and interpolated smoothly between the calculated directions. The conductivity mass is from the carriers' mean squared speed in those bands, by Boltzmann's weights. Their kT is set to two fifths of the phonons' energy, so that a parabolic band's current would be carried at that energy.", "For the coupling and the range of masses, a band is taken as a parabola in each direction, which understates α and the polaron's mass where it flattens further out. Where it doesn't reach the phonons' energy, the parabola is fitted where it comes nearest to that, and is rough. In the coupling, a split-off band counts by its Boltzmann factor at 300 K, or is left out if it's over 0.04 eV away and flat in some direction. A polaron's mass is the conductivity mass times the factor that Feynman's whole solution gives for the ellipsoid that best fits its band.", "With so narrow a calculated gap, ε∞ and a light band's mass can be far off, and the polarons' values with them."]}, "run_times": {"this_property": ["r²SCAN+rVV10 finite-difference Γ-point phonons with their ground state (14 atoms, 60 k-points): 87 s on 16 vCPUs (AMD EPYC).", "r²SCAN DFPT permittivity and Born charges with their ground state (14 atoms, 60 k-points, further k-points of its own for the field's response): 2.0 min on 16 vCPUs (AMD EPYC).", "r²SCAN+rVV10 single point with band energies (14 atoms, 48 k-points, bands at 56 k-points): 18 s on 16 vCPUs (AMD EPYC).", "r²SCAN+rVV10 single point with band energies, 3 runs (14 atoms, 48 k-points, bands at 4 k-points): 20 to 38 s each on 4 vCPUs (Intel Xeon), summing to 79 s.", "r²SCAN+rVV10 single point with band energies (14 atoms, 48 k-points, bands at 169 k-points): 2.8 min on 4 vCPUs (Intel Xeon).", "Together these used 76 vCPU-minutes."]}}